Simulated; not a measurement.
{"formula": "Ta2BP", "space_group": "P6_3/mmc", "property": "plasma frequency and Fermi velocity", "method": {"name": "r²SCAN", "program": "The DFT code and BoltzTraP2 26.3.1", "known_error": "In our tests on 28 metals, its plasma frequencies missed the measured ones by 13% in the median and were mostly too high, most of all in the magnets Fe and FeSn, at 1.7 and 2.6 times the measured."}, "notes": ["BoltzTraP2 interpolated the bands from 176 irreducible k-points. The sums over the Fermi surface are at 300 K, without spin–orbit coupling. The plasma frequency is Drude's, unscreened. All electrons are taken to have one mean free path λ, which isn't calculated. Correlations that make electrons heavier are left out."], "values": {"plasma_frequency_eV": 3.29, "rms_fermi_velocity_1e5_m_per_s": 5.28, "resistivity_times_mean_free_path_1e-16_ohm_m2": 25.7, "lowest_plasma_frequency_eV": 3.0, "highest_plasma_frequency_eV": 3.78, "resistivity_times_mean_free_path_along_best_axis_1e-16_ohm_m2": 23.5, "resistivity_times_mean_free_path_along_worst_axis_1e-16_ohm_m2": 26.9}, "structure": {"cell": {"a": 3.336, "c": 11.59}, "sites": [["Ta", "4f", "1/3", "2/3", 0.6045], ["B", "2a", 0, 0, 0], ["P", "2c", "1/3", "2/3", 0.25]], "relaxed_in": "r²SCAN", "starting_structure": "a calculated one from the Open Quantum Materials Database"}, "ground_state": {"method": "r²SCAN", "program": "dft", "energy_above_hull_meV_per_atom": 22, "magnetic_order": "none"}, "notes_on_the_results": {"notes": ["The plasma frequency is 3.00 eV in the ab plane and 3.78 along c, with a root mean square of 3.29. On their own k-mesh, these sums have 0.21 states per eV and atom at the Fermi level.", "The resistivity times λ is 26.9 × 10⁻¹⁶ Ω m² in the ab plane and 23.5 along c, with a harmonic mean of 25.7."]}, "run_times": {"this_property": ["r²SCAN single point with band energies, 2 runs (8 atoms, 576 k-points): 12 s (bands at 72 k-points) and 13 s (bands at 176 k-points) on 4 vCPUs (AMD EPYC).", "r²SCAN single point with band energies (8 atoms, 576 k-points, bands at 320 k-points): 10 s on 16 vCPUs (AMD EPYC).", "BoltzTraP2, band interpolation and Boltzmann transport, 2 runs (8 atoms, 7 bands): 7 s (72 irreducible k-points) and 8 s (176 irreducible k-points) on 4 vCPUs.", "Together these used 5.3 vCPU-minutes."]}}